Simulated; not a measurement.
{"formula": "YInTeSe", "space_group": "R3m", "property": "band gap under pressure", "method": {"name": "r²SCAN+rVV10, from cells of slightly less and more volume with the shape and atoms relaxed, at 0 K", "program": "dft", "known_error": "In our tests of r²SCAN on nine mostly stiff crystals without moments, the gap's dE/d ln V was on average 1.0 eV from the measured one and its dE/dP 7 meV per GPa, though a soft crystal's error per GPa can be many times that."}, "notes": ["The slopes leave out spin–orbit coupling, which can change them.", "The remaining notes are on the crystal's structure and ground state.", "Without spin–orbit coupling, a narrow gap in r²SCAN+rVV10 of a compound of Sb, Te, Hg or Tl can be too wide as well as too narrow."], "values": {"gap_slope_with_pressure_meV_per_GPa": -208, "gap_slope_with_log_volume_eV": 6.65, "least_direct_gap_slope_with_log_volume_eV": 4.35, "hydrostatic_bulk_modulus_GPa": 32.0}, "structure": {"cell": {"a": 4.239, "c": 23.971}, "sites": [["Y", "3a", 0, 0, 0], ["In", "3a", 0, 0, 0.1639], ["Te", "3a", 0, 0, 0.5862], ["Se", "3a", 0, 0, 0.3932]], "relaxed_in": "r²SCAN+rVV10", "starting_structure": "a calculated one from the Alexandria database"}, "ground_state": {"method": "r²SCAN+rVV10", "program": "dft", "energy_above_hull_meV_per_atom": 79, "band_gap_eV": 0.59, "band_gap_with_spin_orbit_eV": 0.52, "magnetic_order": "none"}, "notes_on_the_results": {"notes": ["With 2% less and more volume (steps of 0.02 in ln V), and the shape and atoms relaxed, the pressure changes by +0.68 and −0.60 GPa, which is a bulk modulus of 32.0 GPa. Each 1% of volume changes a by 0.30% and c by 0.40%.", "The r²SCAN+rVV10 gap changes by −133 meV when squeezed and by +133 meV when stretched, so dE/d ln V is 6.65 eV and dE/dP is −207.5 meV per GPa.", "The least direct gap changes by −89 meV when squeezed and by +85 meV when stretched, so its dE/d ln V is 4.35 eV and its dE/dP is −135.9 meV per GPa."]}, "run_times": {"this_property": ["r²SCAN+rVV10 relaxation in a fixed cell, 5 runs (4 atoms, 392 k-points): from 9 s (1 step) to 29 s (5 steps) on 4 vCPUs (AMD EPYC), summing to 96 s.", "r²SCAN+rVV10 single point with band energies, 3 runs (4 atoms, 242 k-points, bands at 39 k-points): 11 to 12 s each on 4 vCPUs (AMD EPYC), summing to 35 s.", "Together these used 8.7 vCPU-minutes."]}}